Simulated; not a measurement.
{"formula": "BaZrO3", "space_group": "Pm-3m", "property": "point defect", "of": {"defect": "K on Ba's site"}, "method": {"name": "HSE06 supercell at one k-point, with the atoms held where r²SCAN left them after a search in PBEsol, and corrected for its size", "program": "VASP 6.6.1, with our DFT code for the band gap and the permittivities, and pydefect 0.10.1 for the correction", "known_error": "Only two deep acceptors' levels were checked, which were 0.06 and 0.13 eV deeper than measured."}, "notes": ["Charges from +1 to −1 were calculated, in a supercell of 60 atoms whose images lie 10.3 Å apart. There, at one mean-value k-point, away from Γ, VASP relaxed seven defect structures with PBEsol, and then, with r²SCAN, the best at each charge that the defect held. A relaxation stops, often at its first step in the second functional, once it is predicted to gain under 4 meV more in the first or 8 meV in the second, and that gain is counted. One that runs out of steps may have up to 50 meV left. The size correction (after Kumagai and Oba) uses a static permittivity of 54.", "This K has no valence electron left to give once the defect's charge is −1, so at +1 the further holes are on the host's atoms, some of which may have formed a new bond. Only the nearest neighbours are listed, so longer bonds may be left out.", "The remaining notes are on the crystal's structure and ground state.", "The gap in r²SCAN is typically 20 to 30% too narrow, by our tests."], "caution": "Some of these results are doubtful; see the notes after them.", "structure": {"cell": {"a": 4.205}, "sites": [["Ba", "1a", 0, 0, 0], ["Zr", "1b", 0.5, 0.5, 0.5], ["O", "3c", 0, 0.5, 0.5]], "relaxed_in": "r²SCAN", "starting_structure": "a measured one from the Crystallography Open Database"}, "values": {"host_band_gap_eV": 4.69, "stable_charges": null, "transition_levels": [{"charges": "+1/-1", "above_valence_band_eV": null, "below_conduction_band_eV": null}]}, "ground_state": {"method": "r²SCAN", "program": "our DFT code", "energy_above_hull_meV_per_atom": 0, "magnetic_order": "none"}, "notes_on_the_results": {"notes": ["VASP then ran HSE06 on three of the defect's structures and on the perfect cell, with the atoms held. Those are the states that were stable in r²SCAN or might become so, and the hybrid hasn't tested any other charge. The valence-band top is the perfect cell's highest level, moved by r²SCAN's step from its k-point to the true top, and the gap of 4.7 eV is HSE06's by our DFT code.", "The study in r²SCAN has these doubts. A hole traps itself beside it by 0.45 eV, and in the perfect crystal by 0.35 eV, so the defect hardly binds it, and the energy and levels at a charge of 0 aren't counted. The hybrid ran only on its structures, so a level beside a charge of 0 isn't settled here either.", "As the Fermi level rises through the gap, the defect's charge seems to go from +1 to −1. (+1/−1) isn't settled: at a charge of 0, the study in r²SCAN, with self-interaction taken out, traps its hole, and the hybrid binds it less than that study does, and by under 0.6 eV if at all, on a structure from that study. Whatever that state's energy, the charges +1 and −1 cross 0.24 eV above the valence-band top and 4.45 eV below the conduction-band bottom, so the acceptor level is at least that deep. The charge of +1 may not be stable at all, since the state at a charge of 0 may lie lower.", "Counting from the valence-band top, the study from r²SCAN's energies, in the same gap, has (0/−1) at 0.45 eV. That study's energy at a charge of 0 isn't plain r²SCAN's, whose self-interaction tends to spread a carrier. The trapped hole's energy is taken from its orbital, as calculated in the same structure without that carrier. Not all of that study's levels are settled.", "At a charge of −1, it has 12 O at 3.03 Å and 8 Zr at 3.62 Å, where Ba had 12 O at 2.97 Å and 8 Zr at 3.64 Å. At a charge of +1, it has 12 O at 2.64 to 3.22 Å, where Ba had 12 O at 2.97 Å, and 2 O atoms have moved 0.7 to 0.8 Å off their sites.", "At a charge of +1, HSE06 leaves a force of 0.8 eV/Å, net of any in the perfect cell, on an atom, so that state might gain up to some tenths of an eV by relaxing. With self-interaction taken out, the study in r²SCAN traps a hole 0.45 eV from the valence-band top, at a charge of 0. Methods can differ by half an eV or more on such a carrier, even on one structure.", "These further numbers aren't settled. A state at a charge of 0 isn't counted, since a carrier is bound less than in r²SCAN with its self-interaction taken out. If it is counted, then by HSE06's own states, at +1, 0 and −1, the metastable (0/−1) lies 0.20 eV above the valence-band top.", "No starting structure put a second hole into the first one's distortion, so a state with two may lie lower than any here, which would deepen its level or add one.", "HSE06 often makes so wide a gap too narrow, by a few tenths of an eV or, in the widest, by over 2 eV, so levels may lie further from one edge or both than is given, and one just inside the true gap may be missed."]}, "run_times": {"this_property": ["Our DFT code, r²SCAN single point (5 atoms, 128 k-points): 2 s on 4 vCPUs (AMD EPYC).", "Our DFT code, HSE06 single point with band energies (5 atoms, 5×5×5 k-mesh, bands at 1 k-point): 8 s on 16 vCPUs (AMD EPYC).", "Our DFT code, r²SCAN single point with band energies (5 atoms, 256 k-points, bands at 4 k-points): 4 s on 4 vCPUs (AMD EPYC).", "Our DFT code, r²SCAN DFPT Γ-point phonons, permittivity and Born charges with their ground state (5 atoms, 128 k-points, 128-point k-mesh for the density and further k-points of its own for the field's response): 17 s on 4 vCPUs (AMD EPYC).", "pydefect, finite-size charge corrections, 12 runs: 2 to 4 s each on 4 vCPUs (AMD EPYC), summing to 30 s.", "Its runs, timed or not, include those on the perfect crystal, and the semilocal search for the defect's structures."]}}